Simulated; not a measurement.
{"formula": "SrGa2(P2O7)2", "space_group": "P-1", "property": "surface energy and band edges", "of": {"face": "(0 0 1)", "termination": "half a plane of SrGa, with O at 0.59 Å beneath it as cut"}, "method": {"name": "r²SCAN on a slab, with HSE06 for the band edges that are marked so", "program": "dft", "known_error": "In our tests on ten faces, ionisation energies were on average 0.4 eV off in HSE06 and 0.8 in r²SCAN, and up to 1.1 and 1.7 too low (MgO), and seven faces' affinities 0.3 and 0.4 eV off on average, and up to 0.9 and 1.2; the surface energy is untested."}, "notes": ["The band edges are the crystal's own, and leave out the face's states in the gap.", "The cut leaves half of one plane on each side, and a face that ends in a whole plane can have very different values.", "The cut breaks 12.5 Sr–O (2.47 to 3.02 Å) and 9.3 Ga–O (1.91 to 2.05 Å) bonds per nm², for the two new faces together.", "The slab is bare and stoichiometric. A learned potential (PET-OMat) chose its cut and starting positions, from which r²SCAN relaxed it, with its middle held. A reconstruction may have been missed.", "The remaining notes are on the crystal's structure and ground state.", "The gap in r²SCAN is typically 20 to 30% too narrow, by our tests."], "caution": "Some of these results are doubtful; see the notes after them.", "values": {"surface_energy_J_per_m2": 1.17, "ionisation_energy_eV": 6.02, "electron_affinity_eV": 0.5, "ionisation_energy_hse06_eV": 6.87, "electron_affinity_hse06_eV": 0.15, "gap_at_face_eV": 4.42, "filled_surface_states_above_valence_top_eV": 0.21, "empty_surface_states_below_conduction_bottom_eV": 0.88, "tensile_surface_stress_averaged_over_directions_N_per_m": 0.8, "outer_atoms_move_out_from_slab_middle_A": {"Ga": -0.86, "Sr": -0.38}}, "structure": {"cell": {"a": 4.741, "b": 7.08, "c": 7.732, "alpha": 90.03, "beta": 87.32, "gamma": 73.15}, "sites": [["Sr", "1a", 0, 0, 0], ["Ga", "1b", 0, 0, 0.5], ["Ga", "1e", 0.5, 0.5, 0], ["P", "2i", 0.0362, 0.3766, 0.2434], ["P", "2i", 0.384, 0.2342, 0.6961], ["O", "2i", 0.0961, 0.1836, 0.3372], ["O", "2i", 0.117, 0.6453, 0.9235], ["O", "2i", 0.1777, 0.103, 0.7008], ["O", "2i", 0.1912, 0.4525, 0.6455], ["O", "2i", 0.317, 0.4319, 0.2072], ["O", "2i", 0.3748, 0.8154, 0.4429], ["O", "2i", 0.4896, 0.2433, 0.8809]], "relaxed_in": "r²SCAN", "starting_structure": "a guess, made by putting other elements into another crystal's structure, and relaxing or resizing it with learned potentials", "slab": {"atoms": 126, "thickness_A": 23.2, "surface_cell": {"a": 7.29, "b": 9.48, "gamma": 68.4}}}, "ground_state": {"method": "r²SCAN", "program": "dft", "energy_above_hull_meV_per_atom": 0, "magnetic_order": "none"}, "notes_on_the_results": {"notes": ["Relaxing moves O atoms by up to 1.3 Å, so the values are of a face that has rearranged, and may no longer end as it was cut.", "The lowest of the face's empty states lies only 1.39 eV under the vacuum level, and so may reach well outside the face.", "Another cut of this face gives 1.1 J/m²."]}, "run_times": {"this_property": ["The learned potential PET-OMat, first guess at the structure, which DFT may not use (21 atoms): 15 s on 4 vCPUs (AMD EPYC).", "The learned potential PET-OMat, screening and relaxations of candidate slabs, 4 runs: from 5.7 min (at most 128 atoms, 1 face) to 22 min (at most 128 atoms, 13 faces) on 16 vCPUs (AMD EPYC), summing to 43 min.", "r²SCAN relaxation in a fixed cell, 10 runs (6 k-points, cell with vacuum): from 43 s (84 atoms, 8 steps) to 93 s (126 atoms, 7 steps) on 16 vCPUs (AMD EPYC), summing to 11 min.", "r²SCAN single point, 17 runs: from 8 s (42 atoms, 36 k-points) to 57 s (126 atoms, 9 k-points, cell with vacuum) on 16 vCPUs, summing to 8.8 min.", "r²SCAN single point (21 atoms, 54 k-points): 13 s on 4 vCPUs (AMD EPYC).", "r²SCAN single point with band energies, 5 runs (126 atoms, bands at 17 k-points, cell with vacuum): from 1.7 min to 2.0 min (both of those: 6 k-points) on 16 vCPUs (AMD EPYC), summing to 9.1 min.", "r²SCAN single point with band energies, 2 runs (21 atoms, bands at 1 k-point): 11 s (24 k-points) and 12 s (30 k-points) on 4 vCPUs (AMD EPYC).", "HSE06 single point with band energies (21 atoms, 24 k-points, bands at 1 k-point): 15 s on 16 vCPUs (AMD EPYC).", "HSE06 single point, 4 runs (84 atoms, 4 k-points, cell with vacuum): 97 s to 1.9 min each on 16 vCPUs (AMD EPYC), summing to 7.1 min.", "Together these used 21 vCPU-hours.", "These runs were for 5 cuts of its faces together."]}}